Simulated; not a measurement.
{"formula": "Fe2PS3", "space_group": "Pm", "property": "electric field gradients and quadrupole couplings", "method": {"name": "r²SCAN", "program": "dft", "known_error": "In our tests on 74 crystals, none a known magnet or with a U, 83 quadrupole couplings lay typically 10% from the measured ones, but small ones can be far off, and in four salts with nearly degenerate d orbitals Fe's Mössbauer splittings were mostly 1.6 to 3 times too large."}, "notes": ["The gradients are for atoms at rest. Vzz is the tensor's principal value of largest size. A coupling is the size of eQVzz/h, for the isotope's tabulated quadrupole moment Q (Stone, IAEA, INDC(NDS)-0833, 2021). A site's number counts its element's sites in the structure's order.", "The gradients are those of the magnetic state, whose order, uneven filling of the orbitals or slight distortion can give a site a gradient or an asymmetry that the structure's symmetry forbids. Where it makes a site's atoms differ, the largest is given. An NQR line leaves out the hyperfine field of that order, which would split it.", "The remaining notes are on the crystal's structure and ground state.", "Without a U, r²SCAN can turn an insulating sulfide or selenide with moments into a metal, as r²SCAN did GaV₄S₈ in our tests, though most such metals had no gap in HSE06 either.", "r²SCAN can give a metal moments that are too large, or that the real one lacks, and can choose the wrong order."], "caution": "Some of these results are doubtful; see the notes after them.", "values": {"sites": {"Fe1": {"Vzz_1e21_V_per_m2": 2.2, "asymmetry": 0.05}, "Fe2": {"Vzz_1e21_V_per_m2": -8.28, "asymmetry": 0.42}, "P": {"Vzz_1e21_V_per_m2": 9.18, "asymmetry": 0.66}, "S1": {"Vzz_1e21_V_per_m2": 8.02, "asymmetry": 0.15, "Vzz_axis": "towards a neighbouring P", "isotope": "33S", "quadrupole_coupling_size_MHz": 13.5, "highest_NQR_line_MHz": 6.76}, "S2": {"Vzz_1e21_V_per_m2": 15.6, "asymmetry": 0.23, "Vzz_axis": "towards a neighbouring S", "isotope": "33S", "quadrupole_coupling_size_MHz": 26.2, "highest_NQR_line_MHz": 13.2}, "S3": {"Vzz_1e21_V_per_m2": 15.2, "asymmetry": 0.24, "Vzz_axis": "towards a neighbouring S", "isotope": "33S", "quadrupole_coupling_size_MHz": 25.6, "highest_NQR_line_MHz": 12.9}}}, "structure": {"cell": {"a": 4.535, "b": 3.284, "c": 5.467, "beta": 90.93}, "sites": [["Fe", "1a", 0, 0, 0], ["Fe", "1b", 0.4994, 0.5, 0.4999], ["P", "1a", 0.8105, 0, 0.37], ["S", "1a", 0.1818, 0, 0.6227], ["S", "1b", 0.2986, 0.5, 0.1231], ["S", "1b", 0.6975, 0.5, 0.8774]], "relaxed_in": "r²SCAN", "starting_structure": "a calculated one from the Open Quantum Materials Database"}, "ground_state": {"method": "r²SCAN", "program": "dft", "energy_above_hull_meV_per_atom": 26, "magnetic_order": "antiferromagnetic"}, "notes_on_the_results": {"notes": ["By Löwdin's projections, S1's p orbital along the axis of Vzz holds 1.30 electrons, and the two across it 1.56 each on average; S2's p orbital along the axis of Vzz holds 1.20 electrons, and the two across it 1.56 each on average; S3's p orbital along the axis of Vzz holds 1.21 electrons, and the two across it 1.56 each on average. These counts move charge from anions to cations, so they compare only between sites with like neighbours, and to about 0.03 electron. In our tests such counts followed large changes of a gradient, but not always those of about 10%.", "At Fe1, Fe2 and P, a coarser mesh of k-points may change the gradient by up to a quarter, or by 0.04 × 10²¹ V/m² where it is small."]}, "run_times": {"this_property": ["r²SCAN single point with electric field gradients, 2 runs (12 atoms, spin-polarised): 26 s (528 k-points) and 57 s (1,092 k-points) on 16 vCPUs (AMD EPYC).", "r²SCAN single point (12 atoms, 528 k-points, spin-polarised): 40 s on 16 vCPUs (AMD EPYC).", "Together these used 33 vCPU-minutes."]}}